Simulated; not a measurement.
{"formula": "TlPdCl3", "space_group": "Pm-3m", "property": "Bader charges", "method": {"name": "r²SCAN, with Bader's analysis of the density", "program": "our DFT code", "known_error": "In our tests on over 100 crystals, our DFT code's and VASP's mean charges of an element differed by 0.01 e in the median, and by about 0.3 e at most, in perchlorates, where our DFT code's match a calculation with all the electrons."}, "notes": ["A Bader charge is not an oxidation state: in a salt it's usually smaller, and in an alloy it also counts how the atoms share the space.", "Our own script averages the atoms' charges, and gives any maximum of the density on a bond between two like atoms of a non-metal or metalloid to those atoms.", "The values leave out spin–orbit coupling.", "The remaining notes are on the crystal's structure and ground state.", "r²SCAN can choose the wrong magnetic order, or give one to a crystal that really has none."], "caution": "The crystal's structure or ground state is in some doubt; see the notes after the results.", "values": {"mean_charges_e": {"Tl": 0.81, "Pd": 0.81, "Cl": -0.54}, "mean_basin_volumes_Å3": {"Tl": 30.2, "Pd": 14.9, "Cl": 25.2}}, "structure": {"cell": {"a": 4.941}, "sites": [["Tl", "1a", 0, 0, 0], ["Pd", "1b", 0.5, 0.5, 0.5], ["Cl", "3c", 0, 0.5, 0.5]], "relaxed_in": "r²SCAN", "starting_structure": "a calculated one from the Alexandria database"}, "ground_state": {"method": "r²SCAN", "program": "our DFT code", "energy_above_hull_meV_per_atom": 6, "magnetic_order": "antiferromagnetic"}, "notes_on_the_results": {"notes": ["The remaining notes are on the crystal's structure and ground state.", "An estimate puts this formula's other structure higher. It rests on a stored DFT result in our DFT code's r²SCAN+rVV10, shifted by a fit to the scale of our DFT code's r²SCAN. Only the shift depends on a structure that a learned potential relaxed.", "Without a U, the gap in r²SCAN of a compound with moments on an open d shell can be several times too narrow."]}, "run_times": {"this_property": ["Our DFT code, r²SCAN single point with Bader charges (10 atoms, 6×6×6 k-mesh, spin-polarised): 25 s on 4 vCPUs (Intel Xeon)."]}}